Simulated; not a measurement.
{"formula": "BaTi8S16", "space_group": "P-3m1", "property": "optical response and colour of a metal", "method": {"name": "r²SCAN+rVV10", "program": "dft", "known_error": "In our tests on 21 metals, its reflectance near 633 nm missed the measured one by 4 percentage points in the median, but by 19 to 28 in copper, TiN and AuAl₂, and in an earlier test by 38 in VN."}, "notes": ["The spectrum is that of independent particles, without local fields or spin–orbit coupling. The free electrons' damping isn't calculated, but taken as 0.1 eV. The transitions between bands are smeared by 0.1 eV, and their lifetimes, which would smooth peaks and dips, are left out.", "A reflectance is a flat surface's at normal incidence, and the colour is that of its mirror reflection in daylight. They and ε are means over polarisations. The film is free-standing and has that mean ε, and the sunlight is AM1.5G. The sphere is far smaller than the wavelength, and a value for a range is a mean over photon energy. The dip is the lowest clear local minimum from 390 to 750 nm, and its place is only rough.", "Local fields would change ε most for light polarised perpendicular to its layers.", "The lowest plasmon is taken as the first energy at which ε₁ rises through zero with an ε₂ under 2, or under 5 if that zero is sharp. The strongest peak of energy loss can lie far higher."], "values": {"unscreened_plasma_energy_of_free_electrons_eV": 2.05, "least_unscreened_plasma_energy_over_polarisations_eV": 0.17, "polarisation_of_plasmon_and_onset": "across c", "lowest_plasmon_eV": 0.65, "interband_onset_eV": null, "width_of_clear_window_above_plasmon_eV": 0.11, "reflectance_percent": {"450 nm": 23, "550 nm": 39, "633 nm": 35, "650 nm": 36}, "permittivity_at_633_nm": {"ε1": 6.9, "ε2": 9.5}, "dip_in_reflectance": {"wavelength_nm": 400, "reflectance_percent": 21}, "interband_ε2": {"0.5 eV": 0.25, "0.75 eV": 0.49, "1 eV": 6.5, "1.25 eV": 6.3, "1.5 eV": 6.4, "2 eV": 9.4, "3 eV": 3.6, "5 eV": 8.4}, "colour_CIELAB": {"L*": 67, "a*": -6, "b*": 18, "C*": 19}, "sunlight_absorbed_by_an_opaque_piece_percent": 67, "daylight_through_a_10_nm_film_percent": 44, "width_of_hyperbolic_range_eV": 0.2, "absorption_of_a_small_sphere_in_water_um2_per_um3": {"400 to 700 nm": 16, "700 to 1350 nm": 3.9}, "mean_interband_ε2_from_800_to_2500_nm": 4.2}, "structure": {"cell": {"a": 6.827, "c": 13.411}, "sites": [["Ba", "1a", 0, 0, 0], ["Ti", "2c", 0, 0, 0.2898], ["Ti", "6i", 0.4983, 0.5017, 0.2877], ["S", "2d", "1/3", "2/3", 0.1788], ["S", "2d", "1/3", "2/3", 0.6102], ["S", "6i", 0.1669, 0.8331, 0.3919], ["S", "6i", 0.1675, 0.8325, 0.82]], "relaxed_in": "r²SCAN+rVV10", "starting_structure": "a guess, made by putting other elements into another crystal's structure, and relaxing or resizing it with learned potentials"}, "ground_state": {"method": "r²SCAN+rVV10", "program": "dft", "energy_above_hull_meV_per_atom": 4, "magnetic_order": "none"}, "notes_on_the_results": {"notes": ["The free electrons' plasma energy is 2.05 eV (2.5 across c and 0.2 along c). The plasmon is given for light polarised across c, where the crystal conducts best. With the transitions between bands, the lowest plasmon lies at 0.65 eV, where that polarisation's ε₁ rises through zero and ε₂, with the free electrons' part, is 2.4. With such a loss a zero counts only if its width is under a fifth of its energy, and this one's width is 0.07 eV, which depends on the assumed damping. By axis, the lowest plasmons are: 0.65 eV across c and 0.40 eV along c.", "Up to 8 eV, the mean ε₂ of the transitions between bands has local peaks of 11 at 2.1 eV and 11 at 4.4 eV. For light polarised across c, the ε₂ of the transitions between bands is already over 1 at 0.3 eV, the lowest energy that is looked at, so no onset is given. But it falls under 1 higher up. Counting only energies below 5 eV, it stays there longest from 0.36 eV, and that stretch ends at 0.77 eV. It stays under 1 from the plasmon up to 0.77 eV, which is a clear window of 0.11 eV.", "At 633 nm, by axis, ε is 6.3 + 13i across c and 8.1 + 3.4i along c. Depending on the polarisation, it reflects 40% across c and 25% along c, a contrast of 15 points.", "Between 0.5 and 5 eV, a small sphere of it in water absorbs with its most prominent peak at 0.61 eV, where its cross-section for each volume is 15 μm² per μm³ and ε is −3.0 + 2.9i for the polarisation that absorbs most. By 5 eV that cross-section has risen further, to 48. The sphere's plasmon needs ε₁ near −3.5 and a small ε₂.", "From 0.41 eV to 0.61 eV the crystal is hyperbolic: ε₁ is negative for one polarisation and positive for another, and in both larger in size than ε₂. The loss matters least at 0.42 eV, where ε is −25 + 8.5i across c and 1.1 + 0.36i along c. Its lower end is set by the positive ε₁, and just beyond it ε is 0.08 + 0.50i along c. Its upper end is set by the negative ε₁, and just beyond it ε is −2.3 + 2.7i across c."]}, "run_times": {"this_property": ["r²SCAN+rVV10 single point with independent-particle optics (25 atoms, 196 k-points, 304 bands, k·p interpolation between the k-points): 96 s on 16 vCPUs (AMD EPYC)."]}}